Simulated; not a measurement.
{"material": "amorphous Zn₅₇In₂₉Ga₁₄ oxide", "family": "amorphous oxide semiconductors", "design": {"base": "Zn", "second": "Ga", "second_percent": 14, "third": "In", "third_percent": 29, "fourth": null, "fourth_percent": 0}, "nominal_atomic_percent": {"Ga": 6.32, "In": 13.09, "O": 54.85, "Zn": 25.73}, "method": "One cell of this glass, which learned potentials quenched from the melt and DFT then relaxed. One cell's values scatter about the glass's. Springs kept the hot anions from pairing. So fast a quench leaves more disorder than a real glass has, and the composition may really crystallise or unmix. VASP then calculated the cells in r²SCAN+rVV10 at one k-point, without spin. A cell counts as relaxed if no force is over 0.15 eV/Å. A learned potential proposes how the ions follow a strain or a field, and directions in which it slides are pinned. That can leave one cell's modulus a fifth too high. The moduli are Voigt's averages, an upper bound. Neighbours are counted within 1.32 times the cation's usual distance to its three nearest anions, and their means are over the cations. The mean bond length averages each kind of bond's median. The formation energy is from the elements' crystals and molecules, whose runs had their own cutoff and k-meshes, with no correction. The electrons' responses are plain r²SCAN's. ε∞ is from our DFT code, by perturbation theory on a 3×3×3 mesh, with the cells as VASP had relaxed them. The ions' part of κ is VASP's, with Born charges from a finite field at one k-point. The spectrum is VASP's, of independent electrons on a 3×3×3 mesh, with the empty bands raised by HSE06's shift. Tauc's line is fitted where α is 30,000 to 200,000 per cm, and no gap is given where it ends well below the cells' lowest transitions. The index is at 633 nm, from our DFT code's ε∞, with that spectrum's dispersion.", "check_against_measurements": {"summary": "Against measurements on dense films and bulk glasses of oxides and oxynitrides, this method's mean error, and its root-mean-square error in a change, were: density 1% low and 5% (45 cases); Young's modulus 18% low and 21% (29 cases); index 1% high and 3% (34 cases); dielectric constant κ 3% low and 37% (76 cases); Tauc gap 13% low and 23% (31 cases, and 1 with no value). Over amorphous materials of all sorts, they were 1% high and 2% for 50 bond lengths, and 1% high and 13% for 53 coordination numbers. No formation energy or thermal conductivity was compared. Those cases had ε∞ from VASP's finite field at one k-point, so the index and κ with our DFT code's ε∞ haven't been compared with measurements.", "properties": {"density": {"bar": "met", "least_change_taken_as_resolved": "12%"}, "Young's modulus": {"bar": "missed, with an error in a change of 21% (23% among films), against a bar of 11% and 64% for predicting no change", "least_change_taken_as_resolved": "26%"}, "refractive index": {"bar": "missed, with an error in a change of 4.1% among films, against a bar of 3.5% and 19% for predicting no change", "least_change_taken_as_resolved": "7%"}, "dielectric constant κ": {"bar": "missed, with an error in a change of 37% (45% among films), against a bar of 15% and 90% for predicting no change", "least_change_taken_as_resolved": "57%"}, "mean bond length": {"bar": "missed, with an error in a change of 2.7% among films, against a bar of 2% and 22% for predicting no change", "least_change_taken_as_resolved": "4%"}, "mean coordination number": {"bar": "missed, with an error in a change of 13% (15% among films), against a bar of 10% and 69% for predicting no change", "least_change_taken_as_resolved": "17%"}}}, "atoms_in_the_cell": {"Ga": 6, "In": 14, "O": 56, "Zn": 26}, "density_g_per_cm3": 6.215, "youngs_modulus_gpa": 101.889, "mean_coordination": 4.783, "mean_bond_length_angstrom": 2.038, "formation_energy_ev_per_atom": -1.698, "static_dielectric_constant": 15.617, "refractive_index": 2.174, "bulk_modulus_gpa": 115.238, "shear_modulus_gpa": 37.663, "electronic_dielectric_constant": 4.43, "hse06_gap_between_levels_at_gamma_ev": 2.172, "failures": [], "structure_from_the_learned_potential": {"cubic_cell_side_angstrom": 10.74, "positions_angstrom": {"Ga": [[9.651, 6.78, 2.179], [6.437, 3.095, 9.962], [5.375, 8.046, 5.924], [7.905, 6.105, 4.72], [4.131, 1.131, 0.147], [5.004, 6.17, 3.421]], "In": [[6.53, 3.197, 5.182], [0.815, 0.926, 9.353], [5.185, 5.76, 0.144], [9.801, 0.838, 6.558], [2.708, 6.4, 8.167], [2.453, 9.218, 10.511], [4.042, 3.319, 2.384], [3.754, 3.107, 7.904], [4.392, 10.656, 4.03], [10.687, 8.753, 8.075], [9.925, 9.665, 0.995], [3.269, 10.428, 7.462], [1.825, 2.265, 5.012], [9.935, 5.682, 9.742]], "O": [[0.448, 9.434, 9.964], [9.706, 1.721, 8.656], [0.745, 6.451, 2.24], [5.069, 1.567, 1.875], [0.055, 2.595, 6.052], [1.76, 2.823, 9.014], [1.066, 7.304, 7.06], [8.895, 9.928, 7.543], [9.313, 4.225, 0.398], [6.027, 7.648, 10.246], [2.561, 0.766, 3.722], [5.841, 1.26, 4.68], [3.913, 6.74, 6.346], [2.763, 3.836, 4.045], [2.721, 2.195, 1.0], [8.091, 2.852, 3.365], [9.15, 8.49, 2.802], [9.428, 7.19, 0.427], [9.986, 10.621, 4.664], [7.101, 4.254, 8.716], [10.503, 1.075, 0.546], [8.082, 4.526, 5.652], [0.077, 5.173, 4.789], [8.229, 9.736, 10.487], [2.826, 0.334, 9.675], [0.244, 2.241, 3.342], [4.302, 5.268, 9.041], [3.901, 9.307, 5.629], [9.021, 7.295, 5.623], [5.177, 4.029, 6.573], [3.212, 6.625, 3.738], [1.352, 5.771, 9.791], [5.032, 10.205, 0.147], [9.95, 4.73, 7.87], [3.152, 7.846, 1.072], [6.262, 4.061, 0.787], [1.145, 9.823, 1.873], [8.478, 5.677, 3.017], [5.522, 9.378, 2.939], [2.399, 4.535, 6.99], [3.178, 1.602, 6.548], [6.24, 7.433, 7.49], [6.185, 6.803, 4.711], [7.974, 0.136, 2.365], [1.153, 8.506, 4.4], [3.277, 8.47, 8.688], [3.379, 4.852, 1.039], [7.818, 1.848, 6.543], [9.119, 7.364, 8.538], [4.737, 2.418, 9.643], [0.994, 10.547, 7.428], [5.712, 6.718, 1.885], [5.391, 10.427, 7.842], [5.39, 4.335, 3.668], [7.471, 1.618, 10.333], [6.859, 9.3, 5.497]], "Zn": [[9.361, 1.202, 3.241], [2.475, 7.77, 5.538], [7.899, 4.238, 1.83], [1.036, 10.359, 3.836], [3.714, 4.916, 5.517], [6.825, 0.007, 0.683], [0.754, 3.653, 7.574], [7.919, 7.851, 10.057], [6.691, 1.549, 2.858], [8.26, 0.326, 9.022], [8.431, 3.527, 7.503], [1.208, 1.411, 1.859], [6.536, 0.299, 6.401], [7.365, 9.328, 3.557], [1.998, 6.233, 0.779], [5.145, 8.496, 1.267], [7.952, 8.246, 7.024], [9.946, 8.626, 4.598], [9.738, 3.651, 4.458], [5.89, 5.51, 7.771], [5.32, 8.807, 8.889], [2.407, 3.777, 10.494], [10.41, 6.033, 6.437], [9.312, 2.441, 10.579], [2.008, 8.049, 2.695], [1.584, 5.396, 3.712]]}}, "structure_relaxed_by_dft": {"cubic_cell_side_angstrom": 10.729, "positions_angstrom": {"Ga": [[9.641, 6.764, 2.178], [6.429, 3.094, 9.952], [5.366, 8.046, 5.922], [7.899, 6.105, 4.725], [4.118, 1.13, 0.144], [5.0, 6.169, 3.418]], "In": [[6.53, 3.19, 5.177], [0.812, 0.926, 9.344], [5.176, 5.75, 0.137], [9.784, 0.84, 6.553], [2.708, 6.382, 8.151], [2.461, 9.21, 10.495], [4.049, 3.324, 2.367], [3.748, 3.103, 7.89], [4.384, 10.651, 4.001], [10.674, 8.737, 8.071], [9.909, 9.652, 0.998], [3.248, 10.418, 7.44], [1.818, 2.286, 4.996], [9.918, 5.665, 9.731]], "O": [[0.449, 9.414, 9.961], [9.695, 1.722, 8.648], [0.752, 6.457, 2.234], [5.042, 1.537, 1.888], [0.041, 2.593, 6.035], [1.761, 2.807, 8.991], [1.073, 7.294, 7.061], [8.891, 9.918, 7.542], [9.297, 4.222, 0.413], [6.02, 7.626, 10.235], [2.553, 0.78, 3.704], [5.82, 1.266, 4.673], [3.921, 6.72, 6.341], [2.768, 3.837, 4.022], [2.712, 2.206, 0.986], [8.075, 2.842, 3.374], [9.14, 8.483, 2.797], [9.418, 7.177, 0.419], [9.965, 10.617, 4.661], [7.114, 4.28, 8.735], [10.492, 1.06, 0.548], [8.077, 4.523, 5.658], [0.084, 5.179, 4.783], [8.214, 9.714, 10.474], [2.818, 0.333, 9.651], [0.243, 2.261, 3.329], [4.299, 5.252, 9.026], [3.892, 9.304, 5.609], [9.015, 7.294, 5.629], [5.185, 4.016, 6.574], [3.208, 6.635, 3.73], [1.359, 5.713, 9.784], [5.008, 10.175, 0.133], [9.944, 4.72, 7.869], [3.156, 7.842, 1.074], [6.226, 4.038, 0.81], [1.146, 9.821, 1.881], [8.472, 5.655, 3.024], [5.525, 9.365, 2.929], [2.4, 4.524, 6.968], [3.163, 1.602, 6.526], [6.234, 7.44, 7.494], [6.182, 6.813, 4.703], [7.981, 0.136, 2.352], [1.151, 8.509, 4.41], [3.27, 8.454, 8.671], [3.382, 4.852, 1.037], [7.803, 1.848, 6.538], [9.117, 7.339, 8.521], [4.735, 2.407, 9.62], [0.989, 10.534, 7.415], [5.73, 6.692, 1.88], [5.363, 10.422, 7.827], [5.385, 4.328, 3.679], [7.458, 1.609, 10.332], [6.857, 9.302, 5.488]], "Zn": [[9.352, 1.212, 3.239], [2.479, 7.759, 5.533], [7.871, 4.231, 1.837], [1.034, 10.36, 3.858], [3.725, 4.899, 5.498], [6.806, 10.72, 0.684], [0.751, 3.64, 7.558], [7.908, 7.828, 10.028], [6.684, 1.537, 2.845], [8.258, 0.324, 9.024], [8.419, 3.533, 7.498], [1.22, 1.394, 1.863], [6.516, 0.31, 6.395], [7.37, 9.312, 3.558], [2.004, 6.234, 0.778], [5.162, 8.474, 1.262], [7.94, 8.252, 7.018], [9.939, 8.614, 4.604], [9.726, 3.659, 4.448], [5.891, 5.517, 7.755], [5.312, 8.807, 8.892], [2.381, 3.791, 10.471], [10.403, 6.024, 6.439], [9.302, 2.431, 10.591], [2.008, 8.061, 2.698], [1.586, 5.393, 3.698]]}}, "run_times": ["r²SCAN response to a field in our DFT code, 4 runs (95 to 102 atoms): 28 to 37 s each on one H100."]}